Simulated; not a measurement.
{"formula": "Cs4FeO4", "space_group": "P2_1/c", "property": "orbital make-up of the electronic states", "method": {"name": "r²SCAN+U (U = 2.5 eV on Fe), with Löwdin's projections of the states", "program": "our DFT code", "known_error": "In our tests on eleven compounds of Cr to Ni, VASP's U, which acts on other orbitals than our DFT code's, gave the d states 1 to 9 points more of the valence edge, in one made the lowest empty state another band's, and moved the d states' centre up by up to 0.4 eV and the anion's p down by up to 0.6 in the five where those were compared, while another choice of orbitals often changes a share by 10 to 60% of itself."}, "notes": ["Our DFT code projects the states on free atoms' orbitals, made orthogonal by Löwdin's method, and our own script averages over energy, so counts and shares are approximate.", "A shell's centre is the mean energy of the middle 80% of its filled states, over all its element's atoms, and its marks are the means around their 10% and 90% points. Its count includes its share of the bonds, so a formally empty shell has one too.", "What a shell has below the lowest energy that is counted, as in the 2s bands of N, O and F, is left out, so its count can be short.", "Energies are from the valence-band top, and states are counted down to −12 eV, or −17 for Cs 5p. A shell may have gaps between its marks, so its centre is a mean and needn't be a level. Weight in a distant band can pull a mark far out, and the centre too.", "The U lowers the filled states of the shell that it acts on and raises the empty ones, so these figures depend on its size.", "The shares of the highest filled and the lowest empty state are means over any states that are degenerate with them. Those within 0.3 eV can differ, since a flatter band nearby can outweigh that state.", "The rest of the states lies in shells that aren't named, such as most elements' outer s, or in no orbital, as between the atoms. Most metals' empty p shells aren't projected on, so their neighbours' counts and shares take in part of that weight.", "The empty d shell of Cs isn't projected on, so the other atoms' shares take in part of that weight.", "These states are calculated without spin–orbit coupling, which would split Cs 5p.", "The remaining notes are on the crystal's structure and ground state.", "In our tests on oxides, the gap in r²SCAN with a U missed measured ones by 0.5 eV on average, and was about as often too wide as too narrow.", "r²SCAN+U can choose the wrong magnetic order, or give one to a crystal that really has none."], "caution": "The crystal's structure or ground state is in some doubt; see the notes after the results.", "structure": {"cell": {"a": 10.859, "b": 6.93, "c": 11.625, "beta": 98.94}, "sites": [["Cs", "4e", 0.0641, 0.0799, 0.3259], ["Cs", "4e", 0.1613, 0.619, 0.5075], ["Cs", "4e", 0.3905, 0.7087, 0.7866], ["Cs", "4e", 0.4071, 0.2353, 0.9317], ["Fe", "4e", 0.2408, 0.1309, 0.6465], ["O", "4e", 0.0936, 0.2246, 0.5785], ["O", "4e", 0.1984, 0.5012, 0.2696], ["O", "4e", 0.3363, 0.1524, 0.1648], ["O", "4e", 0.3395, 0.5368, 0.0808]], "relaxed_in": "r²SCAN+U (U = 2.5 eV on Fe)", "starting_structure": "a calculated one from the Materials Project"}, "values": {"filled_shells": {"Cs 5p": {"electrons_per_atom": 5.9, "centre_eV": -8.44, "lower_mark_eV": -9.3, "upper_mark_eV": -7.8}, "Fe 3d": {"electrons_per_atom": 5.8, "centre_eV": -4.61, "lower_mark_eV": -5.9, "upper_mark_eV": -1.1}, "O 2p": {"electrons_per_atom": 5.2, "centre_eV": -1.79, "lower_mark_eV": -3.9, "upper_mark_eV": -0.5}}, "shares_within_0.3_eV_of_the_valence_band_top_percent": {"O 2p": 76, "Fe 3d": 18, "the rest": 6}, "shares_within_0.3_eV_of_the_conduction_band_bottom_percent": {"O 2p": 63, "Fe 3d": 29, "the rest": 8}, "shares_of_the_highest_filled_state_percent": {"O 2p": 78, "Fe 3d": 17, "the rest": 5}, "shares_of_the_lowest_empty_state_percent": {"O 2p": 61, "Fe 3d": 29, "the rest": 9}}, "ground_state": {"method": "r²SCAN+U", "program": "our DFT code", "energy_above_hull_meV_per_atom": 0, "magnetic_order": "antiferromagnetic", "kind_of_order_is_decided_in_this_method": false}, "notes_on_the_results": {"notes": ["The highest energy at which Cs 5p holds most of the states is −7.62 eV, and the next band begins 1.70 eV above that.", "The remaining notes are on the crystal's structure and ground state.", "The magnetic order is undecided, since the lowest states are too close to rank with confidence.", "The electrons with a U may settle in several states, and this is the lowest that a search found in this cell."]}, "run_times": {"this_property": ["Our DFT code, r²SCAN+U single point with density of states (36 atoms, 36 k-points, 240-point k-mesh for the density of states, spin-polarised): 13 min on 16 vCPUs (AMD EPYC)."]}}